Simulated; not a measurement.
{"formula": "Ba3Pt2Bi7", "space_group": "P2/m", "property": "electric field gradients and quadrupole couplings", "method": {"name": "r²SCAN+rVV10", "program": "dft", "known_error": "These runs use's own PAW data, which differ from the ground state's."}, "notes": ["Spin–orbit coupling is left out, which can move the gradients at and beside Pt and Bi. In our tests it moved some heavy elements' by next to nothing, and Bi's in Bi₂Se₃ by over half.", "We haven't compared a gradient at Pt with measurement, so the known error doesn't cover it."], "caution": "Some of these results are doubtful; see the notes after them.", "values": {"sites": {"Ba1": {"Vzz_1e21_V_per_m2": 2.03, "asymmetry": 0.49, "isotope": "137Ba", "quadrupole_coupling_size_MHz": 11.6, "highest_NQR_line_MHz": 6.01}, "Ba2": {"Vzz_1e21_V_per_m2": 3.71, "asymmetry": 0.66, "isotope": "137Ba", "quadrupole_coupling_size_MHz": 21.2, "highest_NQR_line_MHz": 11.3}, "Pt": {"Vzz_1e21_V_per_m2": -6.96, "asymmetry": 0.54}, "Bi1": {"Vzz_1e21_V_per_m2": 96.0, "asymmetry": 0.08, "Vzz_axis": "along c", "isotope": "209Bi", "quadrupole_coupling_size_MHz": 980, "highest_NQR_line_MHz": 163}, "Bi2": {"Vzz_1e21_V_per_m2": -63.6, "asymmetry": 0.52, "Vzz_axis": "along b", "isotope": "209Bi", "quadrupole_coupling_size_MHz": 649, "highest_NQR_line_MHz": 106}, "Bi3": {"Vzz_1e21_V_per_m2": -31.0, "asymmetry": 0.8, "Vzz_axis": "at 44° to its shortest bond (to Pt)", "isotope": "209Bi", "quadrupole_coupling_size_MHz": 316, "highest_NQR_line_MHz": 49.8}, "Bi4": {"Vzz_1e21_V_per_m2": -31.8, "asymmetry": 0.95, "Vzz_axis": "along c", "isotope": "209Bi", "quadrupole_coupling_size_MHz": 325, "highest_NQR_line_MHz": 49.9}}}, "structure": {"cell": {"a": 5.085, "b": 4.999, "c": 15.118, "beta": 95.62}, "sites": [["Ba", "1a", 0, 0, 0], ["Ba", "2n", 0.3145, 0.5, 0.6308], ["Pt", "2m", 0.0527, 0, 0.254], ["Bi", "1e", 0.5, 0.5, 0], ["Bi", "2m", 0.2119, 0, 0.435], ["Bi", "2m", 0.4542, 0, 0.8237], ["Bi", "2n", 0.099, 0.5, 0.1754]], "relaxed_in": "r²SCAN+rVV10", "starting_structure": "a calculated one from the Alexandria database"}, "ground_state": {"method": "r²SCAN+rVV10", "program": "dft", "energy_above_hull_meV_per_atom": 59, "magnetic_order": "none"}, "notes_on_the_results": {"notes": ["The gradients are for atoms at rest. Vzz is the tensor's principal value of largest size. A coupling is the size of eQVzz/h, for the isotope's tabulated quadrupole moment Q (Stone, IAEA, INDC(NDS)-0833, 2021, and for Bi arXiv:2503.19488). A site's number counts its element's sites in the structure's order.", "By Löwdin's projections in the DFT code, Bi1's p orbital along the axis of Vzz holds 0.83 electrons, and the two across it 1.18 each on average; Bi2's p orbital along the axis of Vzz holds 1.35 electrons, and the two across it 1.04 each on average; Bi4's p orbital along the axis of Vzz holds 1.17 electrons, and the two across it 1.03 each on average. These counts move charge from anions to cations, so they compare only between sites with like neighbours, and to about 0.03 electron. In our tests such counts followed large changes of a gradient, but not always those of about 10%.", "The gradient at Pt is what is left of large parts that cancel.", "At Ba1, Ba2 and Pt, a coarser mesh of k-points may change the gradient by up to a quarter, or by 0.04 × 10²¹ V/m² where it is small.", "Where the asymmetry is near 1, Vzz's sign and axis say little."]}, "run_times": {"this_property": ["r²SCAN+rVV10 single point with electric field gradients (12 atoms, 540 k-points): 43 s on 16 vCPUs (Intel Xeon).", "r²SCAN+rVV10 single point with electric field gradients on a coarser k-mesh as a check (12 atoms, 240 k-points): 2.1 min on 4 vCPUs (Intel Xeon).", "r²SCAN+rVV10 single point (12 atoms, 240 k-points): 29 s on 16 vCPUs (AMD EPYC).", "Together these used 28 vCPU-minutes."]}}